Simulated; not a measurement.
{"formula": "Fe2O3", "space_group": "Cmcm", "property": "lattice thermal conductivity", "of": {"temperature_K": 300}, "method": {"name": "harmonic phonons by finite displacements in r²SCAN+U", "program": "Our DFT code for the forces and phonopy 4.13 for the interpolation, with our own scripts for the force constants and sums", "known_error": "In our tests of r²SCAN, 11 of 136 crystals with a measured structure had an imaginary mode, and in 7 crystals whose lowest mode was at 20i to 73i cm⁻¹, VASP's lay within 9 cm⁻¹ of it."}, "notes": ["Wavevectors q are in the reciprocal axes of the conventional cell. After ≡ comes the shortest equivalent one.", "The remaining notes are on the crystal's structure and ground state.", "In our tests on oxides, the gap in r²SCAN with a U missed measured ones by 0.5 eV on average, and was about as often too wide as too narrow.", "r²SCAN+U can choose the wrong magnetic order, or give one to a crystal that really has none."], "values": {"conductivity_W_per_m_K": null}, "structure": {"cell": {"a": 2.816, "b": 9.438, "c": 7.19}, "sites": [["Fe", "4a", 0, 0, 0], ["Fe", "4c", 0, 0.2461, 0.25], ["O", "4c", 0, 0.8963, 0.25], ["O", "8f", 0, 0.3616, 0.5761]], "relaxed_in": "r²SCAN+U (U = 2.5 eV on Fe)", "starting_structure": "a calculated one from the Materials Project"}, "ground_state": {"method": "r²SCAN+U", "program": "our DFT code", "energy_above_hull_meV_per_atom": 176, "magnetic_order": "ferrimagnetic"}, "notes_on_the_results": {"notes": ["No conductivity was calculated, since the Boltzmann equation needs every phonon to be real.", "There are imaginary modes at 4 of the 14 wavevectors that were calculated. The lowest calculated mode is 91i cm⁻¹ at the zone-boundary point q = (1, 0, 0) ≡ (0, 1, 0). It has 67% of its kinetic energy on Fe and 33% on O, and moves the atoms mostly along c. So the crystal would distort at 0 K, unless zero-point motion prevents it. Heat can make such a structure stable, which harmonic phonons can't show.", "The remaining notes are on the crystal's structure and ground state.", "The crystal lies 176 meV per atom above another structure of this formula, a measured one (COD 2101167) in space group R-3c.", "Its opposed Fe moments are equal, as in an antiferromagnet, and it counts as ferrimagnetic only because no symmetry relates their sites."]}, "run_times": {"this_property": ["Our DFT code, r²SCAN+U single point (10 atoms, 384 k-points, spin-polarised): 28 s on 4 vCPUs (AMD EPYC).", "Our DFT code, r²SCAN+U single point, 99 runs (spin-polarised): from 16 s (10 atoms, 384 k-points) to 4.1 min (40 atoms, 96 k-points) on 16 vCPUs, summing to 2.4 h.", "Our DFT code, PBEsol+U single point, 2 runs (10 atoms, spin-polarised): 7 s (640 k-points) and 8 s (96 k-points) on 4 vCPUs.", "Our DFT code, PBEsol+U single point (10 atoms, 432 k-points, spin-polarised): 6 s on 16 vCPUs (Intel Xeon).", "Our DFT code, PBEsol+U relaxation (10 atoms, 180 k-points, spin-polarised, 5 steps): 16 s on 4 vCPUs (Intel Xeon 6975P-C).", "Our DFT code, PBEsol+U single point with band energies, 2 runs (10 atoms, 432 k-points, spin-polarised): 8 s (bands at 243 k-points) and 12 s (bands at 19 k-points) on 16 vCPUs.", "Our DFT code, PBEsol+U single point with band energies (10 atoms, 432 k-points, bands at 11 k-points, spin-polarised): 13 s on 4 vCPUs (Intel Xeon Platinum 8488C).", "Our DFT code, PBEsol+U DFPT permittivity and Born charges with their ground state (10 atoms, 288 k-points, 576-point k-mesh for the field's response in a reduced basis, 768-point k-mesh for the sum of the electric susceptibility, spin-polarised): 5.5 min on 16 vCPUs (Intel Xeon).", "phonopy, phonon spectrum and thermal properties from given force constants (10 atoms): 3 s on 4 vCPUs (Intel Xeon).", "phonopy, phonon density of states from given force constants (10 atoms): 3 s on 4 vCPUs (Intel Xeon).", "Together these used 40 vCPU-hours."]}}